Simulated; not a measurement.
{"formula": "Co2FeGe", "space_group": "Fm-3m", "property": "a structure, formation energy and energy above competing phases from up to four learned potentials", "method": {"name": "a look by learned potentials, starting from the crystal as relaxed in r²SCAN", "program": "UPET 0.3.1; MACE 0.3.16; ASE 3.30", "run_in": "the learned potential PET-OMATPES", "as_run": ["Learned potentials relaxed the crystal again, with its symmetry kept, so the structure and all values here come from their relaxations and not from DFT's. They give no moments and no gap. This is PET-OMATPES's structure."], "in_general": "Up to four learned potentials, and not DFT, relax the crystal, its elements and its likeliest competing phases: PET-MAD 1.6 and PET-OMATPES, which learned r²SCAN, and PET-OMat and MACE-MPA-0, which learned PBE. The first that suits it gives the values. None has dispersion or tells magnetic orders apart. For nine in ten dense, nonmagnetic crystals, volume was within 1% of r²SCAN's, and energy above competing phases within 25 meV per atom. ASE relaxes each structure, and our own scripts compare their energies. A gas is taken as a solid, with a fixed correction to r²SCAN's gas in the potentials that learned that functional."}, "notes": ["potential | learned from | space group | volume (Å³ per atom) | formation energy (eV per atom) | height above the lowest mixture (meV per atom)", "Fixed settings of the potentials' relaxations of a crystal and its competing phases, unless a run says otherwise: BFGS moves the atoms and the cell together, in steps of up to 0.15 Å, until the forces are under 0.003 eV/Å or ten energies in a row lie within 0.04 meV per atom. It stops after 300 steps, or fewer in a cell of over 20 atoms, and has then settled only if its energy moved by under 2 meV per atom in the last fifth of those steps."], "caution": "Some of these results are doubtful; see the notes after them.", "values": {"volume_in_a_learned_potential_at_its_own_relaxed_structure_in_Å³_per_atom": 11.59, "formation_energy_in_a_learned_potential_at_its_own_relaxed_structures_in_eV_per_atom": -0.225, "energy_above_competing_phases_in_a_learned_potential_at_its_own_relaxed_structures_in_meV_per_atom": -36}, "structure": {"cell": {"a": 5.703}, "sites": [["Co", "8c", 0.25, 0.25, 0.25], ["Fe", "4a", 0, 0, 0], ["Ge", "4b", 0.5, 0.5, 0.5]], "relaxed_in": "r²SCAN", "starting_structure": "a calculated one from the Materials Project"}, "notes_on_the_results": {"notes": ["Learned potentials relaxed the crystal again, with its symmetry kept, so the structure and all values here come from their relaxations and not from DFT's. They give no moments and no gap. This is PET-OMATPES's structure.", "Relaxed Co₂FeGe: space group Fm-3m, 4 atoms in the primitive cell, 11.59 Å³ per atom, 8.83 g/cm³", "{\"group\": \"Fm-3m\", \"cell\": {\"a\": 5.702}, \"sites\": [[\"Co\", \"8c\", 0.25, 0.25, 0.25], [\"Fe\", \"4a\", 0, 0, 0], [\"Ge\", \"4b\", 0.5, 0.5, 0.5]]}", "Neighbours: Co has 4 Ge at 2.47 Å, 4 Fe at 2.47 Å and 6 Co at 2.85 Å. Fe has 8 Co at 2.47 Å and 6 Ge at 2.85 Å. Ge has 8 Co at 2.47 Å and 6 Fe at 2.85 Å.", "PET-OMATPES | r²SCAN | Fm-3m | 11.59 | −0.225 | −36", "PET-OMat | PBE | Fm-3m | 11.79 | −0.167 | −7", "MACE-MPA-0 | PBE | Fm-3m | 11.78 | −0.163 | −6", "Each potential's energies are on its own scale. It relaxed the elements too, and the listed phases that were likeliest to compete: 9 compounds of other formulas. In PET-OMATPES the energy above these competing phases is −36 meV per atom, which is the height above the mixture.", "PET-MAD is left out, since it learned from calculations without spin. Given the above, the following numbers count as no result, and can be far off. PET-MAD gave a volume of 10.77 Å³ per atom, a formation energy of −0.044 eV per atom and a height of 204 meV per atom above the lowest mixture.", "In PET-OMATPES, the lowest mixture is 75% Fe₂Co₃Ge (from Alexandria, space group P-3m1) and 25% CoGe (structure by analogy, space group Pnma), by atoms. In PET-OMat, it is 75% Fe₂Co₃Ge (from Alexandria, space group P-3m1) and 25% CoGe (from our own calculations, space group P-62m), by atoms. In MACE-MPA-0, it is 75% Fe₂Co₃Ge (from Alexandria, space group P-3m1) and 25% CoGe (from our own calculations, space group P6/mmm, relaxed from P-62m), by atoms. In PET-MAD, it is 60% Fe₅Co₆Ge (from Alexandria, space group Immm) and 40% CoGe (from our own calculations, space group P-62m), by atoms.", "In our tests against r²SCAN, PET-OMATPES's formation energies were typically 0.1 eV too high for each Fe (with a scatter of 0.15) and 0.1 eV too low for each Co (with a scatter of 0.1).", "Relaxing the crystal took 2 steps in PET-OMATPES (from PET-OMat's result), 2 steps in PET-OMat and 2 steps in MACE-MPA-0."], "on_the_method": {"caveats": ["In our tests against r²SCAN, PET-OMATPES's formation energies were typically 0.1 eV too high for each Fe (with a scatter of 0.15) and 0.1 eV too low for each Co (with a scatter of 0.1)."]}}, "run_times": {"this_calculation": ["The learned potentials MACE-MPA-0, PET-MAD, PET-OMat and PET-OMATPES, relaxation in each, 15 runs: from 15 s (2 atoms) to 38 s (12 atoms) on 4 vCPUs, summing to 6.3 min."]}}